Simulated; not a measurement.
{"formula": "CsK2InCl4", "space_group": "P2/m", "property": "refractive index and optical absorption", "method": {"name": "r²SCAN+rVV10 by independent particles, moved to HSE06's gap, without excitons, local fields, phonons or spin–orbit coupling", "program": "dft", "known_error": "In our tests on 54 crystals with direct gaps over 1.2 eV, it missed the refractive index measured below the gap by 3% on average, while Abbe numbers were about a quarter too high, and absorption near the edge was often only half the measured."}, "notes": ["The onsets rest on HSE06's gap, which is too narrow in such halides, and leave out excitons, which lower a real edge and so take back part of that error. In our tests on five, that gap lay from 1.5 eV under the measured edge of absorption to 0.3 above it.", "Coordinates of k are in the reciprocal axes of the conventional cell.", "The remaining notes are on the crystal's structure and ground state.", "The gap of a halide in r²SCAN+rVV10 is typically 25 to 35% too narrow, by our tests."], "structure": {"cell": {"a": 7.797, "b": 4.508, "c": 8.005, "beta": 108.93}, "sites": [["Cs", "1a", 0, 0, 0], ["K", "1f", 0, 0.5, 0.5], ["K", "1g", 0.5, 0, 0.5], ["In", "1e", 0.5, 0.5, 0], ["Cl", "2m", 0.2557, 0, 0.7346], ["Cl", "2n", 0.2695, 0.5, 0.2733]], "relaxed_in": "r²SCAN+rVV10", "starting_structure": "a calculated one from the Alexandria database"}, "values": {"refractive_index_at_long_wavelengths": 1.72, "electronic_permittivity": 2.97, "refractive_index_at_589_nm": 1.77, "birefringence_at_long_wavelengths": 0.009, "birefringence_at_589_nm": 0.009, "abbe_number": 23, "onset_of_direct_absorption_at_1_per_μm_eV": 4.41, "onset_above_band_gap_eV": 0.15, "onset_of_direct_absorption_at_10_per_μm_eV": 4.59, "direct_absorption_at_589_nm_per_μm": 0, "efficiency_of_an_ideal_solar_cell_0.5_μm_thick_by_direct_absorption_percent": 0.0}, "ground_state": {"method": "r²SCAN+rVV10", "program": "dft", "energy_above_hull_meV_per_atom": 75, "magnetic_order": "none"}, "notes_on_the_results": {"notes": ["Every transition is moved up by 0.63 eV, which makes the least direct gap 4.39 eV, as in HSE06. The band gap in HSE06 is 4.26 eV, and without phonons nothing is absorbed between the two.", "The transition across r²SCAN+rVV10's least direct gap, at the zone-boundary point k = (0.5, 0, 0), is allowed: its Kane energy 2|p|²/m is 1.33 eV, as a mean over polarisations.", "Some polarisation reaches 1 per μm at 4.39 eV, and at 4.61 eV all of them do, a spread of 0.22 eV. The first polarisation lies perpendicular to the bc plane and the last at 5° from c, 85° apart.", "Up to 11 eV, the mean ε₂, smoothed by 0.1 eV, has peaks of 2.4 at 5.1 eV, 3.4 at 6.4 eV, 2.2 at 8.3 eV and 3.0 at 10.8 eV."]}, "run_times": {"this_property": ["HSE06 single point with band energies (8 atoms, 16 k-points, bands at 3 k-points): 17 s on 16 vCPUs (Intel Xeon).", "r²SCAN+rVV10 single point with independent-particle optics (8 atoms, 54 k-points, 81 bands, k·p interpolation between the k-points): 64 s on 4 vCPUs (Intel Xeon).", "r²SCAN+rVV10 single point with independent-particle optics (8 atoms, 54 k-points, 1 k-point for the optics, 23 empty bands): 23 s on 4 vCPUs (Intel Xeon).", "Together these used 10 vCPU-minutes."]}}